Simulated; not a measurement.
{"formula": "Ir4Si5", "space_group": "P2_1/m", "property": "core-level shift in X-ray photoemission", "of": {"line": "Si 2p", "reference": "silicon, in space group 227"}, "method": {"name": "r²SCAN without spin–orbit coupling, with a core electron lifted to the Fermi level on one atom in a supercell of 72 atoms, and the valence electrons relaxed (ΔSCF). Our own script subtracts the reference crystal's result", "program": "VASP 6.6.1, with our DFT code and pydefect 0.10.1 for a charged supercell's images", "known_error": "In our tests on 43 lines of metals it missed the measured shifts by 0.3 eV on average, and Pd's and Pt's in intermetallics were about 0.6 too high."}, "notes": ["The reference is counted from its valence band's top, so the shift is higher than it would be from its Fermi level, by up to its gap. The reference's hole is corrected for its periodic images, and that is subtracted with it.", "The sites of Si are numbered as the structure lists them, and a value without a site is the mean over its atoms.", "A positive shift is a higher binding energy than the reference's. The initial-state part is from the level's depth in the ground state, and the screening part is positive where the hole is screened less well than in the reference. Satellites, vibrations and surfaces are left out.", "The level's depth is from the crystal's own cell, and the screening part from two runs of the supercell with the same settings, with the hole and without. There the hole's atom is a species of its own, and the others may have softer PAW files.", "The reference was calculated at its measured structure."], "caution": "The crystal's structure or ground state is in some doubt; see the notes after the results.", "structure": {"cell": {"a": 5.912, "b": 3.622, "c": 12.376, "beta": 100.14}, "sites": [["Ir", "2e", 0.1043, 0.25, 0.2733], ["Ir", "2e", 0.2177, 0.25, 0.0489], ["Ir", "2e", 0.2948, 0.25, 0.7306], ["Ir", "2e", 0.2995, 0.25, 0.5009], ["Si", "2e", 0.0296, 0.25, 0.8583], ["Si", "2e", 0.4677, 0.25, 0.2246], ["Si", "2e", 0.4944, 0.25, 0.922], ["Si", "2e", 0.6438, 0.25, 0.6371], ["Si", "2e", 0.8917, 0.25, 0.4256]], "relaxed_in": "r²SCAN", "starting_structure": "a calculated one from the Materials Project"}, "values": {"binding_energy_from_the_fermi_level_eV": 99.74, "binding_energy_shift_eV": 0.95, "initial_state_part_eV": 1.03, "screening_part_eV": -0.08, "binding_energy_from_the_fermi_level_by_site_eV": {"Si1": 99.67, "Si2": 99.65, "Si3": 100.33, "Si4": 99.63, "Si5": 99.4}, "binding_energy_shift_by_site_eV": {"Si1": 0.88, "Si2": 0.86, "Si3": 1.54, "Si4": 0.84, "Si5": 0.61}, "initial_state_part_by_site_eV": {"Si1": 1.03, "Si2": 0.84, "Si3": 1.6, "Si4": 0.95, "Si5": 0.73}, "screening_part_by_site_eV": {"Si1": -0.15, "Si2": 0.03, "Si3": -0.06, "Si4": -0.11, "Si5": -0.11}, "counted_from": "the Fermi level", "reference_counted_from": "the valence band's top"}, "ground_state": {"method": "r²SCAN", "program": "our DFT code", "energy_above_hull_meV_per_atom": 0, "magnetic_order": "none"}, "notes_on_the_results": {"notes": ["The remaining notes are on the crystal's structure and ground state.", "Learned potentials relaxed some other structures of this formula and put them higher, and DFT didn't calculate them, so one may still be lower."]}, "run_times": {"this_property": ["Our DFT code, r²SCAN DFPT permittivity and Born charges with their ground state (2 atoms, 9×9×9 k-mesh, further k-points of its own for the field's response): 3 s on 4 vCPUs (AMD EPYC).", "pydefect, image-charge correction: 2 s on 4 vCPUs (AMD EPYC).", "Its runs, timed or not, include those on its reference."]}}